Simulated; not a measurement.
{"formula": "NiPt2Zn", "space_group": "Cmmm", "property": "magnetic ground state among collinear orders", "method": {"name": "r²SCAN", "program": "dft", "known_error": "On metals of V to Ni other than oxides and halides in our tests, it told rightly whether a magnet has a net moment or is an antiferromagnet in 82 of 96, made strong magnets' net moments 14% too large on average, and gave moments to 13 of 22 that have no magnetic order. Its competing phases and elements may have used any of our builds. Put on one zero, their energies agreed within 0.13 meV per atom in nine of ten, but about one magnetic run in fifty ended in another state."}, "notes": ["The moments are spins alone, and a site's is that within a sphere whose radius is about 0.4 of its atom's shortest bond.", "The values with spin–orbit coupling rest on a further run, with no atom moved and the spins started along c. All the others leave it out.", "Moments that are too large can reverse the polarisation's sign, as they do in iron.", "In our tests r²SCAN made most magnetic metals' net moments too large, a few by over half. A weak moment can be several times too large, and even a large one may not be real."], "caution": "Some of these results are doubtful; see the notes after them.", "values": {"magnetic_order": "ferromagnetic", "kind_of_order_is_decided_in_this_method": false, "net_moment_μB_per_formula_unit": 1.12, "magnetisation_T": 0.24, "site_moments_μB": {"Ni": 0.88, "Pt": 0.17}, "spin_polarisation_at_fermi_level_percent": -42, "with_spin_orbit": {"sizes_of_spin_moments_μB": {"Ni": 0.87, "Pt": 0.17}, "net_spin_moment_μB_per_formula_unit": 1.11}, "without_it_on_the_same_k_points": {"sizes_of_spin_moments_μB": {"Ni": 0.92, "Pt": 0.18}, "net_spin_moment_μB_per_formula_unit": 1.17}, "list_of_orders": [{"order": "spins opposed in all of the Ni–Ni pairs at 2.79 Å, none at 4.47 Å and none at 5.56 Å", "energy_meV_per_magnetic_atom": -2.4}, {"order": "parallel spins", "energy_meV_per_magnetic_atom": 0}, {"order": "spins opposed in none of the Ni–Ni pairs at 2.79 Å, half at 4.47 Å and none at 5.56 Å", "energy_meV_per_magnetic_atom": 6.0}, {"order": "spins opposed in none of the Ni–Ni pairs at 2.79 Å, all at 4.47 Å and none at 5.56 Å", "energy_meV_per_magnetic_atom": 21}]}, "structure": {"cell": {"a": 5.559, "b": 7.02, "c": 2.787}, "sites": [["Ni", "2a", 0, 0, 0], ["Pt", "4f", 0.25, 0.25, 0.5], ["Zn", "2b", 0.5, 0, 0]], "relaxed_in": "r²SCAN", "starting_structure": "a calculated one from the Alexandria database"}, "ground_state": {"method": "r²SCAN", "program": "dft", "energy_above_hull_meV_per_atom": 6}, "notes_on_the_results": {"notes": ["By their coarse meshes of k-points, the list's energies can be several meV off.", "The polarisation is averaged over about 0.1 eV, and is negative since it favours the minority spin.", "The magnetic order is undecided, since the lowest states are too close to rank with confidence. One of them has opposed spins and no net moment, and the values are for another.", "This is the lowest state found from 11 collinear starts. The list's distances and energies, per Ni, are from rougher runs with fewer k-points, on the structure relaxed from parallel spins. With the two compared states relaxed and with the full k-points, the best other state lies 0.9 meV per Ni higher. The list leaves out further states, from +23 up."]}}